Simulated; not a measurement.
{"formula": "Sc2Mo3O12", "space_group": "Pbcn", "property": "point defect", "of": {"defect": "Cl on O's site", "site": ["O", "8d", 0.1709, 0.3638, 0.2049]}, "method": {"name": "r²SCAN supercell at one k-point, searched from several starting structures in PBEsol, corrected for its size, and set against HSE06's band edges", "program": "VASP 6.6.1, with our DFT code for the band edges and the permittivity, our DFT code for the search for higher spins, and pydefect 0.10.1 for the correction", "known_error": "Twenty donors' levels were 0.15 eV from measured ones on average, but the seven deeper than 0.1 eV were 0.4 off and the worst 1.4; formation energies were 0.5 eV off for Schottky and Frenkel pairs, nearly all in halides, and a like calculation of neutral oxygen vacancies was 0.8 eV off."}, "notes": ["The remaining notes are on the crystal's structure and ground state.", "In a wide-gap oxide of Ti, V, Nb, Ta, Mo or W, the gap in r²SCAN is typically 0 to 15% below the measured edge of absorption, by our tests."], "caution": "Some of these results are doubtful; see the notes after them.", "values": {"host_band_gap_eV": 5.14, "stable_charges": [1, 0], "further_charges_may_be_stable": true, "transition_levels": [{"charges": "+1/0", "above_valence_band_eV": 3.92, "below_conduction_band_eV": 1.23}], "formation_energy_with_fermi_level_at_valence_band_top_eV": {"+1": -2.31, "0": 1.6}, "formation_energy_with_fermi_level_in_mid_gap_eV": 0.26, "growth_for_these_energies": {"favours_the_defect": "most", "chemical_potentials_from_elements_at_0_K_eV": {"Cl": -1.2, "O": -2.28}, "in_equilibrium_with": ["Cl₂ gas at 1000 K and 1 bar", "solid MoO₂ from the Materials Project", "solid ScOCl (structure by analogy)"]}, "unpaired_electrons": {"+1": 0, "0": 1}, "capture_of_a_carrier": {"charge_before": 0, "captures": "hole", "zero_phonon_line_eV": 3.92, "relaxation_energy_eV": 1.09, "mean_phonon_energy_meV": 83, "huang_rhys_factor": 13.2, "classical_barrier_to_nonradiative_capture_eV": 1.83, "emission_peak_if_radiative_eV": 2.83, "emission_width_at_300_K_eV": 0.74}}, "structure": {"cell": {"a": 13.296, "b": 9.591, "c": 9.686}, "sites": [["Sc", "8d", 0.119, 0.2492, 0.0349], ["Mo", "4c", 0, 0.9753, 0.25], ["Mo", "8d", 0.1447, 0.3968, 0.3804], ["O", "8d", 0.0275, 0.3231, 0.4225], ["O", "8d", 0.0592, 0.13, 0.8749], ["O", "8d", 0.0909, 0.0824, 0.1706], ["O", "8d", 0.1402, 0.4216, 0.9074], ["O", "8d", 0.1709, 0.3638, 0.2049], ["O", "8d", 0.2386, 0.3226, 0.4859]], "relaxed_in": "r²SCAN", "starting_structure": "a calculated one from the Materials Project"}, "ground_state": {"method": "r²SCAN", "program": "our DFT code", "energy_above_hull_meV_per_atom": 0, "magnetic_order": "none"}, "notes_on_the_results": {"notes": ["Charges from +1 to −1 were calculated, in a supercell of 68 atoms whose images lie 9.6 Å apart. There, at one mean-value k-point, away from Γ, VASP relaxed 13 defect structures with PBEsol, and then, with r²SCAN, the best at each charge that the defect held. A relaxation stops, often at its first step in the second functional, once it is predicted to gain under 4 meV more in the first or 8 meV in the second, and that gain is counted. One that runs out of steps may have up to 50 meV left. The size correction (after Kumagai and Oba) uses a static permittivity of 8.4 to 9.1 by axis. Of three sites it is on the one that is lowest at a charge of +1, by 0.08 and 0.31 eV in PBEsol. Its other charges were started only there, and on another site its levels may differ. Of the six sites that O has, only three were calculated.", "Aligned by the mean electrostatic potential, HSE06's valence-band top lies 0.69 eV below r²SCAN's, and its conduction-band bottom 0.40 eV above r²SCAN's, whose gap is 4.06 eV with the supercell's settings. Unless it is said below, a deep level stays put while those edges move, so its depth changes by that edge's shift.", "At a charge of +1, it has 1 Mo at 2.26 Å and 1 Sc at 2.70 Å, where O had 1 Mo at 1.76 Å and 1 Sc at 2.10 Å, and lies 0.8 Å off the site. At a charge of 0, with one unpaired electron and 78% of the atoms' spin on one Mo, it has 1 Mo at 2.33 Å and 1 Sc at 2.64 Å, where O had 1 Mo at 1.76 Å and 1 Sc at 2.10 Å, and lies 0.8 Å off the site. At a charge of −1, with two unpaired electrons and 75% of the atoms' spin on one Mo, it has 1 Mo at 2.37 Å and 1 Sc at 2.58 Å, where O had 1 Mo at 1.76 Å and 1 Sc at 2.10 Å, and lies 0.8 Å off the site.", "Where a closed shell's last filled and first empty orbitals lay close in energy and were at least partly localised, our DFT code relaxed it in r²SCAN both without spin and as a triplet. For the charge of −1, where they lay 0.27 eV apart, the triplet was then relaxed in VASP too, and there it lies 0.28 eV lower than the closed shell, and so takes its place. No state with opposed spins and no net moment was sought.", "At a charge of 0 the defect can capture a hole from the valence-band top, which frees 3.92 eV. The atoms then move, by 2.5 amu^½ Å in mass-weighted distance, and give 1.09 eV to phonons, so the emission peaks at 2.83 eV. Of that relaxation, 0.34 eV is the correction for the cell's size, mostly for the ions' polarisation beyond it. The motion and its forces are only those within the cell. By the forces that set off that motion, the phonons' mean energy is 83 meV, and so the Huang–Rhys factor is 13. That makes the band 0.71 eV wide at half its height in the cold, and 0.74 eV at 300 K. The two states' parabolas cross 1.8 eV up, which is the classical barrier to capture without light. Any error in HSE06's gap passes into these energies. Stiff modes rule the phonons' mean energy, so the Huang–Rhys factor is a lower bound. The hole is taken from its band's edge, though by this method it first traps itself in this crystal, by 0.63 eV, which would lower the zero-phonon line by as much. In our tests in GaN, this method's emission peaks were 0.15 to 0.9 eV too low.", "At a charge of −1, but for the move of the conduction-band bottom to HSE06's, electrons are bound hardly more deeply than in the perfect crystal, if at all, and may lie on the host. So that charge isn't counted. Whether a charge more negative than 0 is stable isn't known, since that turns on an energy that this method can't give.", "These numbers aren't settled, and are only for information. With the Fermi level at the valence-band top, the formation energy came out at 6.37 eV at a charge of −1. Counted from the valence-band top, the runs put the level (0/−1) at 4.76 eV.", "Cl₂ and O₂ are taken as no richer than at 1000 K and 1 bar, and all else is at 0 K. With the Fermi level less than 2.31 eV above the valence-band top its energy is below zero, so it would form until it had pushed the Fermi level back. The supercell's shape and volume were held, and the strain around this Cl reaches its images, so the formation energies may be too high or too low.", "Each charge's spin was chosen at a k-point that splits degenerate levels, and in PBEsol unless another came close there or a triplet was run as above, so a higher one may be the true one. Only the nearest neighbours are listed, so longer bonds may be left out. In such a compound of Mo, HSE06's gap may be too wide as well as too narrow, and the levels' depths err with it. The edges' error also passes into the formation energies of charged states, and of those with a shallow or localised carrier."]}, "run_times": {"this_property": ["Our DFT code, r²SCAN single point (68 atoms, 8 k-points): 30 s on 4 vCPUs (Intel Xeon 6975P-C).", "Our DFT code, HSE06 single point with band energies (68 atoms, 4 k-points, bands at 4 k-points): 8.2 min on 32 vCPUs (AMD EPYC).", "Our DFT code, r²SCAN single point with band energies (68 atoms, 3×3×3 k-mesh, bands at 4 k-points): 43 s on 4 vCPUs (AMD EPYC 9R45).", "Our DFT code, r²SCAN DFPT Γ-point phonons, permittivity and Born charges with their ground state (68 atoms, 8 k-points, further k-points of its own for the field's response): 12 s on one H100 GPU.", "pydefect, finite-size charge corrections, 16 runs: 2 to 4 s each on 4 vCPUs, summing to 35 s.", "Our DFT code, r²SCAN relaxation of a supercell's atoms, to compare its spins, 2 runs (68 atoms, 1 k-point): 53 s (2 steps) and 4.4 min (spin-polarised, 6 steps) on 4 vCPUs (Intel Xeon).", "Its runs, timed or not, include those on the perfect crystal, and any on an element, but not those behind its hull of competing phases."]}}